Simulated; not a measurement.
{"formula": "Ti4Al3", "space_group": "P6/mmm", "property": "relaxed structure and formation energy", "method": {"name": "r²SCAN", "program": "dft", "known_error": "On alloys and other crystals with few anions or none in our tests, it missed measured formation enthalpies by 0.05 eV per atom and volumes by 1.5% on average. Its competing phases and elements may have used one too. Put on one zero, their energies agreed within 0.13 meV per atom in nine of ten, but about one magnetic run in fifty ended in another state."}, "notes": ["A learned potential took the relaxation's first steps, and DFT finished it. No distortion of lower symmetry was looked for, except any that an order of spins or orbitals brings, so the crystal may be unstable against one.", "The hull is built from a list of measured and predicted phases of these elements, in the same method. Most of those were relaxed by a learned potential and then loosely by DFT, which in a few left the potential's cell as it was.", "In our tests the cohesive energies of 22 transition metals missed by 0.4 eV per atom on average, and a compound carries its elements' errors in proportion.", "The states at the Fermi level are averaged over about 0.1 eV.", "A label such as Ti1 counts that element's sites, in the structure's order.", "The formation energy is relative to ω-Ti (lower in r²SCAN than its usual form) and fcc Al.", "Our list of phases has no other structure of this formula, so none was compared."], "values": {"formation_energy_eV_per_atom": -0.397, "energy_above_hull_meV_per_atom": 5, "cohesive_energy_eV_per_atom": 4.61, "band_gap_eV": 0.0, "states_at_fermi_level_per_eV_per_atom": 0.51, "unenhanced_sommerfeld_coefficient_mJ_per_K2_per_mol_of_atoms": 1.2, "density_g_per_cm3": 4.0, "volume_Å3_per_atom": 16.16, "magnetic_order": "none", "dimensions_of_bonding": 3, "is_polar": false, "nearest_neighbours_Å": {"Ti–Ti": 2.27, "Al–Al": 2.57, "Ti–Al": 2.88}, "neighbours": {"Ti1": "6 Al at 2.88 Å and 9 Ti (3 at 2.97 and 6 at 3.18 Å)", "Ti2": "8 Ti (1 at 2.27, 1 at 2.67 and 6 at 3.18 Å) and 6 Al at 2.90 Å", "Al": "4 Al at 2.57 Å and 8 Ti (4 at 2.88 and 4 at 2.90 Å) [icosahedron]"}, "lowest_mixture_of_other_formulas": [{"formula": "TiAl", "space_group": "P4/mmm", "share_of_atoms": 0.714, "formation_energy_eV_per_atom": -0.444, "structure_is_from": "the Materials Project"}, {"formula": "Ti3Al", "space_group": "P6_3/mmc", "share_of_atoms": 0.286, "formation_energy_eV_per_atom": -0.296, "structure_is_from": "the Materials Project"}], "energy_above_that_mixture_meV_per_atom": 5}, "structure": {"cell": {"a": 5.145, "c": 4.934}, "sites": [["Ti", "2c", "1/3", "2/3", 0], ["Ti", "2e", 0, 0, 0.2297], ["Al", "3g", 0.5, 0, 0.5]], "relaxed_in": "r²SCAN", "before_relaxation": {"source": "a calculated one from the Alexandria database", "space_group": "P6/mmm", "cell": {"a": 5.165, "c": 4.942}, "sites": [["Ti", "2c", "1/3", "2/3", 0], ["Ti", "2e", 0, 0, 0.2321], ["Al", "3g", 0.5, 0, 0.5]]}}, "notes_on_the_results": {"notes": ["The relaxed crystal is itself among the listed phases, one built by analogy with a form of Hf₄Al₃.", "No lower state came from starting with parallel or opposed spins."]}, "run_times": {"relaxation_and_ground_state": ["The learned potential PET-MAD, first guess at the structure, which DFT may not use (7 atoms): 13 s on 4 vCPUs (AMD EPYC).", "r²SCAN single point, 12 runs: from 6 s (7 atoms, 7×7×7 k-mesh, light settings) to 17 s (14 atoms, 196 k-points, spin-polarised, light settings) on 4 vCPUs (AMD EPYC), summing to 1.8 min.", "r²SCAN single point, 2 runs (14 atoms, spin-polarised, light settings): 9 s (168 k-points) and 10 s (192 k-points) on 16 vCPUs (AMD EPYC).", "r²SCAN relaxation (7 atoms, 392 k-points, 6 steps): 11 s on 4 vCPUs (AMD EPYC).", "r²SCAN single point with band energies (7 atoms, 8×8×8 k-mesh, bands at 171 k-points): 11 s on 4 vCPUs (AMD EPYC).", "Together these used 14 vCPU-minutes."]}}